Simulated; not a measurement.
{"material": "amorphous Si₀.₇Ge₀.₃O₂ on GaN", "family": "amorphous insulators on GaN and silicon carbide", "design": {"channel": "GaN", "host": "Si", "guest": "Ge", "share": 0.3, "nitrogen": 0}, "what": "one periodic stack of amorphous Si₀.₇Ge₀.₃O₂ and GaN(0001), with two interfaces", "formula": "Ga120Ge12H18N120O89Si28", "method": "Quenched from the melt with the learned potential PET-MAD, and partly relaxed in r²SCAN with the channel's inner planes held. The barriers use this stack's line-up, HSE06 edges for the channel, and dielectric-dependent PBE0 edges for the vibrating glass. The channel is two mirrored halves, whose backs are capped with hydrogen and face each other across a gap.", "check_against_measurements": {"summary": "Barriers for holes were compared with 18 photoemission values from three groups, mostly of simple oxides on GaN. A change of insulator within one group's values was 0.63 eV off, against 1.03 eV for predicting no change, but among the metal oxides alone it was hardly better than predicting no change. Barriers for electrons failed the same check (1.6 eV off, no better than no change), and oxynitrides, the interface's own dipole and the other properties are unchecked.", "properties": {"barrier for holes": {"bar": "missed, with an error in a change of 0.63 eV, where 0.5 was allowed and predicting no change gives 1.03", "least_change_taken_as_resolved": "0.65 eV"}}, "failed": {"barrier for electrons": "an error in a change of 1.63 eV, against a bar of 0.50 and 1.60 for predicting no change"}}, "known_limit": "Against 12 measured cases on GaN and SiC, ten of this method's conduction edges were within about 0.8 eV, as often high as low. MgO's was about 3 eV too low, and that of an oxide of Al and Ti 1.5 eV too high. So a change in the barrier for electrons between insulators was no better than predicting none.", "caveats": ["By our own rule, a cell is partly crystallised if its cations' strongest Bragg peak is over half a perfect crystal's. Glassy ones have 0.15 to 0.4 of it, and some lie between.", "The hybrid's gaps of these glasses can miss those of real films by about 2 eV either way. Silica's is 9.9 eV against a measured 8.9 (Afanas'ev and Stesmans, 2000), and MgO's barriers on GaN are 2.3 eV for holes and 0.1 for electrons, against a measured 1.2 and 2.8 (Supardan and colleagues, 2019)."], "against_photoemission": "This very pair wasn't compared. In the check's SiO₂ on GaN, the barrier for holes is within 0.1 eV of the median of 2 series of measurements (whose values span 1.2 eV). This design may miss by another amount.", "quench_ps": 13.8, "partly_crystallised": false, "strongest_bragg_peak_of_the_cations": 0.173, "barriers_ev": {"electrons": 1.519, "holes": 3.481}, "r2scan_gap_at_one_k_point_ev": 0.424, "largest_force_left_ev_angstrom": 0.567, "structure_from_learned_potential": {"lattice_angstrom": [[9.567, 5.524, 0.0], [-9.567, 5.524, 0.0], [0.0, 0.0, 47.641]], "sites_fractional": [["Ga", 0.0028, 0.5057, 0.5889], ["Ga", 0.1755, 0.8381, 0.589], ["Ga", 0.9994, 0.0081, 0.5931], ["Ga", 0.1661, 0.3349, 0.5877], ["Ga", 0.3314, 0.665, 0.588], ["Ga", 0.3343, 0.1712, 0.5875], ["Ga", 0.5045, 0.5033, 0.5873], ["Ga", 0.6681, 0.8368, 0.5879], ["Ga", 0.4987, 0.998, 0.5902], ["Ga", 0.6676, 0.3389, 0.5911], ["Ga", 0.837, 0.6718, 0.5886], ["Ga", 0.8294, 0.1746, 0.5929], ["N", 0.1702, 0.67, 0.5742], ["N", 0.3388, 0.0068, 0.5747], ["N", 0.1636, 0.1669, 0.5754], ["N", 0.3358, 0.5, 0.5748], ["N", 0.4973, 0.8306, 0.5749], ["N", 0.5027, 0.3379, 0.5748], ["N", 0.6697, 0.6699, 0.574], ["N", 0.834, 0.0086, 0.5773], ["N", 0.6641, 0.1711, 0.5767], ["N", 0.8356, 0.5028, 0.5755], ["N", 0.0061, 0.8421, 0.5778], ["N", 0.9978, 0.3356, 0.576], ["Ga", 0.167, 0.6669, 0.5341], ["Ga", 0.3349, 0.0009, 0.5345], ["Ga", 0.1655, 0.1658, 0.5348], ["Ga", 0.3338, 0.4999, 0.5342], ["Ga", 0.4995, 0.8331, 0.5345], ["Ga", 0.5011, 0.3338, 0.5344], ["Ga", 0.6671, 0.667, 0.534], ["Ga", 0.8344, 0.0025, 0.5358], ["Ga", 0.6666, 0.1675, 0.5358], ["Ga", 0.8333, 0.4997, 0.535], ["Ga", 0.0013, 0.8355, 0.5358], ["Ga", 0.9985, 0.3331, 0.5352], ["N", 0.0, 0.5, 0.521], ["N", 0.1667, 0.8333, 0.521], ["N", 0.0, 0.0, 0.521], ["N", 0.1667, 0.3333, 0.521], ["N", 0.3333, 0.6667, 0.521], ["N", 0.3333, 0.1667, 0.521], ["N", 0.5, 0.5, 0.521], ["N", 0.6667, 0.8333, 0.521], ["N", 0.5, 0.0, 0.521], ["N", 0.6667, 0.3333, 0.521], ["N", 0.8333, 0.6667, 0.521], ["N", 0.8333, 0.1667, 0.521], ["Ga", 0.0, 0.5, 0.4799], ["Ga", 0.1667, 0.8333, 0.4799], ["Ga", 0.0, 0.0, 0.4799], ["Ga", 0.1667, 0.3333, 0.4799], ["Ga", 0.3333, 0.6667, 0.4799], ["Ga", 0.3333, 0.1667, 0.4799], ["Ga", 0.5, 0.5, 0.4799], ["Ga", 0.6667, 0.8333, 0.4799], ["Ga", 0.5, 0.0, 0.4799], ["Ga", 0.6667, 0.3333, 0.4799], ["Ga", 0.8333, 0.6667, 0.4799], ["Ga", 0.8333, 0.1667, 0.4799], ["N", 0.1667, 0.6667, 0.4665], ["N", 0.3333, 1.0, 0.4665], ["N", 0.1667, 0.1667, 0.4665], ["N", 0.3333, 0.5, 0.4665], ["N", 0.5, 0.8333, 0.4665], ["N", 0.5, 0.3333, 0.4665], ["N", 0.6667, 0.6667, 0.4665], ["N", 0.8333, 1.0, 0.4665], ["N", 0.6667, 0.1667, 0.4665], ["N", 0.8333, 0.5, 0.4665], ["N", 0.0, 0.8333, 0.4665], ["N", 1.0, 0.3333, 0.4665], ["Ga", 0.1667, 0.6667, 0.4254], ["Ga", 0.3333, 1.0, 0.4254], ["Ga", 0.1667, 0.1667, 0.4254], ["Ga", 0.3333, 0.5, 0.4254], ["Ga", 0.5, 0.8333, 0.4254], ["Ga", 0.5, 0.3333, 0.4254], ["Ga", 0.6667, 0.6667, 0.4254], ["Ga", 0.8333, 1.0, 0.4254], ["Ga", 0.6667, 0.1667, 0.4254], ["Ga", 0.8333, 0.5, 0.4254], ["Ga", 0.0, 0.8333, 0.4254], ["Ga", 1.0, 0.3333, 0.4254], ["N", 0.0, 0.5, 0.412], ["N", 0.1667, 0.8333, 0.412], ["N", 0.0, 0.0, 0.412], ["N", 0.1667, 0.3333, 0.412], ["N", 0.3333, 0.6667, 0.412], ["N", 0.3333, 0.1667, 0.412], ["N", 0.5, 0.5, 0.412], ["N", 0.6667, 0.8333, 0.412], ["N", 0.5, 0.0, 0.412], ["N", 0.6667, 0.3333, 0.412], ["N", 0.8333, 0.6667, 0.412], ["N", 0.8333, 0.1667, 0.412], ["Ga", 0.0, 0.5, 0.3709], ["Ga", 0.1667, 0.8333, 0.3709], ["Ga", 0.0, 0.0, 0.3709], ["Ga", 0.1667, 0.3333, 0.3709], ["Ga", 0.3333, 0.6667, 0.3709], ["Ga", 0.3333, 0.1667, 0.3709], ["Ga", 0.5, 0.5, 0.3709], ["Ga", 0.6667, 0.8333, 0.3709], ["Ga", 0.5, 0.0, 0.3709], ["Ga", 0.6667, 0.3333, 0.3709], ["Ga", 0.8333, 0.6667, 0.3709], ["Ga", 0.8333, 0.1667, 0.3709], ["N", 0.1667, 0.6667, 0.3574], ["N", 0.3333, 1.0, 0.3574], ["N", 0.1667, 0.1667, 0.3574], ["N", 0.3333, 0.5, 0.3574], ["N", 0.5, 0.8333, 0.3574], ["N", 0.5, 0.3333, 0.3574], ["N", 0.6667, 0.6667, 0.3574], ["N", 0.8333, 1.0, 0.3574], ["N", 0.6667, 0.1667, 0.3574], ["N", 0.8333, 0.5, 0.3574], ["N", 0.0, 0.8333, 0.3574], ["N", 1.0, 0.3333, 0.3574], ["H", 0.3333, 1.0, 0.336], ["H", 0.1667, 0.1667, 0.336], ["H", 0.3333, 0.5, 0.336], ["H", 0.5, 0.8333, 0.336], ["H", 0.6667, 0.6667, 0.336], ["H", 0.6667, 0.1667, 0.336], ["H", 0.8333, 0.5, 0.336], ["H", 0.0, 0.8333, 0.336], ["H", 1.0, 0.3333, 0.336], ["Ga", 0.0012, 0.497, 0.0058], ["Ga", 0.1665, 0.829, 0.9986], ["Ga", 0.01, 0.9987, 0.9991], ["Ga", 0.1621, 0.326, 0.0033], ["Ga", 0.3485, 0.6578, 0.0013], ["Ga", 0.3374, 0.1676, 0.0035], ["Ga", 0.4975, 0.5052, 0.0013], ["Ga", 0.6764, 0.8371, 0.0006], ["Ga", 0.4923, 0.9917, 0.996], ["Ga", 0.6638, 0.3318, 0.9963], ["Ga", 0.8359, 0.6674, 0.0011], ["Ga", 0.829, 0.1597, 0.9985], ["N", 0.175, 0.6614, 0.0123], ["N", 0.3321, 0.9937, 0.0136], ["N", 0.1686, 0.1646, 0.0155], ["N", 0.3269, 0.4897, 0.0165], ["N", 0.5039, 0.8329, 0.0129], ["N", 0.5055, 0.3408, 0.0133], ["N", 0.6692, 0.666, 0.0144], ["N", 0.8434, 0.0017, 0.0133], ["N", 0.659, 0.1616, 0.011], ["N", 0.8331, 0.496, 0.013], ["N", 0.0047, 0.8309, 0.0142], ["N", 0.9916, 0.3265, 0.0145], ["Ga", 0.169, 0.6676, 0.0545], ["Ga", 0.3337, 0.9982, 0.0541], ["Ga", 0.1663, 0.1655, 0.0553], ["Ga", 0.3328, 0.499, 0.0561], ["Ga", 0.5011, 0.8346, 0.054], ["Ga", 0.5018, 0.3353, 0.0542], ["Ga", 0.6671, 0.6668, 0.0547], ["Ga", 0.8355, 0.0006, 0.054], ["Ga", 0.6648, 0.1659, 0.0526], ["Ga", 0.8313, 0.499, 0.0545], ["Ga", 0.0011, 0.8339, 0.0544], ["Ga", 0.9981, 0.331, 0.0553], ["N", 0.0, 0.5, 0.0679], ["N", 0.1667, 0.8333, 0.0679], ["N", 0.0, 0.0, 0.0679], ["N", 0.1667, 0.3333, 0.0679], ["N", 0.3333, 0.6667, 0.0679], ["N", 0.3333, 0.1667, 0.0679], ["N", 0.5, 0.5, 0.0679], ["N", 0.6667, 0.8333, 0.0679], ["N", 0.5, 0.0, 0.0679], ["N", 0.6667, 0.3333, 0.0679], ["N", 0.8333, 0.6667, 0.0679], ["N", 0.8333, 0.1667, 0.0679], ["Ga", 0.0, 0.5, 0.109], ["Ga", 0.1667, 0.8333, 0.109], ["Ga", 0.0, 0.0, 0.109], ["Ga", 0.1667, 0.3333, 0.109], ["Ga", 0.3333, 0.6667, 0.109], ["Ga", 0.3333, 0.1667, 0.109], ["Ga", 0.5, 0.5, 0.109], ["Ga", 0.6667, 0.8333, 0.109], ["Ga", 0.5, 0.0, 0.109], ["Ga", 0.6667, 0.3333, 0.109], ["Ga", 0.8333, 0.6667, 0.109], ["Ga", 0.8333, 0.1667, 0.109], ["N", 0.1667, 0.6667, 0.1225], ["N", 0.3333, 1.0, 0.1225], ["N", 0.1667, 0.1667, 0.1225], ["N", 0.3333, 0.5, 0.1225], ["N", 0.5, 0.8333, 0.1225], ["N", 0.5, 0.3333, 0.1225], ["N", 0.6667, 0.6667, 0.1225], ["N", 0.8333, 1.0, 0.1225], ["N", 0.6667, 0.1667, 0.1225], ["N", 0.8333, 0.5, 0.1225], ["N", 0.0, 0.8333, 0.1225], ["N", 1.0, 0.3333, 0.1225], ["Ga", 0.1667, 0.6667, 0.1635], ["Ga", 0.3333, 1.0, 0.1635], ["Ga", 0.1667, 0.1667, 0.1635], ["Ga", 0.3333, 0.5, 0.1635], ["Ga", 0.5, 0.8333, 0.1635], ["Ga", 0.5, 0.3333, 0.1635], ["Ga", 0.6667, 0.6667, 0.1635], ["Ga", 0.8333, 1.0, 0.1635], ["Ga", 0.6667, 0.1667, 0.1635], ["Ga", 0.8333, 0.5, 0.1635], ["Ga", 0.0, 0.8333, 0.1635], ["Ga", 1.0, 0.3333, 0.1635], ["N", 0.0, 0.5, 0.177], ["N", 0.1667, 0.8333, 0.177], ["N", 0.0, 0.0, 0.177], ["N", 0.1667, 0.3333, 0.177], ["N", 0.3333, 0.6667, 0.177], ["N", 0.3333, 0.1667, 0.177], ["N", 0.5, 0.5, 0.177], ["N", 0.6667, 0.8333, 0.177], ["N", 0.5, 0.0, 0.177], ["N", 0.6667, 0.3333, 0.177], ["N", 0.8333, 0.6667, 0.177], ["N", 0.8333, 0.1667, 0.177], ["Ga", 0.0, 0.5, 0.2181], ["Ga", 0.1667, 0.8333, 0.2181], ["Ga", 0.0, 0.0, 0.2181], ["Ga", 0.1667, 0.3333, 0.2181], ["Ga", 0.3333, 0.6667, 0.2181], ["Ga", 0.3333, 0.1667, 0.2181], ["Ga", 0.5, 0.5, 0.2181], ["Ga", 0.6667, 0.8333, 0.2181], ["Ga", 0.5, 0.0, 0.2181], ["Ga", 0.6667, 0.3333, 0.2181], ["Ga", 0.8333, 0.6667, 0.2181], ["Ga", 0.8333, 0.1667, 0.2181], ["N", 0.1667, 0.6667, 0.2315], ["N", 0.3333, 1.0, 0.2315], ["N", 0.1667, 0.1667, 0.2315], ["N", 0.3333, 0.5, 0.2315], ["N", 0.5, 0.8333, 0.2315], ["N", 0.5, 0.3333, 0.2315], ["N", 0.6667, 0.6667, 0.2315], ["N", 0.8333, 1.0, 0.2315], ["N", 0.6667, 0.1667, 0.2315], ["N", 0.8333, 0.5, 0.2315], ["N", 0.0, 0.8333, 0.2315], ["N", 1.0, 0.3333, 0.2315], ["H", 0.3333, 1.0, 0.2529], ["H", 0.1667, 0.1667, 0.2529], ["H", 0.3333, 0.5, 0.2529], ["H", 0.5, 0.8333, 0.2529], ["H", 0.6667, 0.6667, 0.2529], ["H", 0.6667, 0.1667, 0.2529], ["H", 0.8333, 0.5, 0.2529], ["H", 0.0, 0.8333, 0.2529], ["H", 1.0, 0.3333, 0.2529], ["Ge", 0.7056, 0.2038, 0.8789], ["Ge", 0.4808, 0.5824, 0.7847], ["O", 0.984, 0.084, 0.8308], ["O", 0.497, 0.6543, 0.7173], ["O", 0.8595, 0.1454, 0.8612], ["O", 0.6794, 0.4881, 0.8379], ["O", 0.8342, 0.9012, 0.8743], ["O", 0.5375, 0.5325, 0.6291], ["O", 0.4494, 0.9347, 0.9586], ["O", 0.5378, 0.4619, 0.7848], ["Si", 0.7357, 0.3116, 0.714], ["Si", 0.8363, 0.1832, 0.9314], ["O", 0.3564, 0.9696, 0.8193], ["Si", 0.1375, 0.3065, 0.9339], ["O", 0.7846, 0.2914, 0.6836], ["O", 0.2384, 0.434, 0.7238], ["Si", 0.5751, 0.6994, 0.9468], ["O", 0.1311, 0.3252, 0.9669], ["O", 0.9528, 0.1942, 0.6704], ["O", 0.6993, 0.9014, 0.831], ["O", 0.3698, 0.4989, 0.6732], ["Ge", 0.8287, 0.5944, 0.6937], ["O", 0.077, 0.0118, 0.9633], ["O", 0.2608, 0.0519, 0.777], ["O", 0.7902, 0.4755, 0.7206], ["O", 0.2079, 0.9947, 0.6614], ["O", 0.3054, 0.5049, 0.7758], ["Si", 0.2588, 0.8844, 0.6557], ["O", 0.9161, 0.7204, 0.8628], ["O", 0.8667, 0.6863, 0.9645], ["O", 0.8168, 0.3491, 0.8577], ["Si", 0.6856, 0.5279, 0.6398], ["O", 0.1589, 0.3372, 0.6258], ["O", 0.0414, 0.9801, 0.7404], ["O", 0.5124, 0.8651, 0.7945], ["O", 0.614, 0.7178, 0.766], ["O", 0.5833, 0.0958, 0.854], ["Ge", 0.2686, 0.0643, 0.8868], ["O", 0.965, 0.9789, 0.6861], ["O", 0.1439, 0.287, 0.8683], ["O", 0.0273, 0.3614, 0.8291], ["O", 0.4424, 0.8244, 0.8481], ["Si", 0.0181, 0.2324, 0.8463], ["O", 0.2669, 0.7366, 0.9108], ["O", 0.6376, 0.2805, 0.9029], ["O", 0.6865, 0.0403, 0.6718], ["O", 0.5489, 0.975, 0.6249], ["Si", 0.1983, 0.0964, 0.7501], ["O", 0.1545, 0.739, 0.6706], ["O", 0.5729, 0.903, 0.7406], ["Si", 0.5395, 0.938, 0.6576], ["O", 0.2065, 0.4641, 0.922], ["O", 0.5065, 0.7812, 0.6681], ["O", 0.1192, 0.4918, 0.6715], ["Si", 0.0194, 0.0985, 0.6619], ["O", 0.9852, 0.2036, 0.9213], ["O", 0.8195, 0.2289, 0.629], ["O", 0.4548, 0.4013, 0.7168], ["O", 0.6795, 0.56, 0.6736], ["Si", 0.7353, 0.3755, 0.929], ["Ge", 0.3257, 0.369, 0.867], ["Ge", 0.8594, 0.2546, 0.7706], ["O", 0.6503, 0.6236, 0.9321], ["O", 0.7567, 0.0762, 0.779], ["Ge", 0.3334, 0.6171, 0.9066], ["O", 0.7972, 0.2544, 0.7377], ["O", 0.6882, 0.8354, 0.963], ["O", 0.4569, 0.5956, 0.9708], ["Si", 0.3881, 0.4967, 0.7074], ["O", 0.1859, 0.2063, 0.6682], ["O", 0.8158, 0.5354, 0.9184], ["Si", 0.4013, 0.0786, 0.793], ["O", 0.3017, 0.1294, 0.7239], ["O", 0.4944, 0.224, 0.8096], ["O", 0.3866, 0.5411, 0.8795], ["O", 0.7726, 0.8558, 0.7242], ["O", 0.4104, 0.9496, 0.6706], ["O", 0.333, 0.9611, 0.8744], ["O", 0.1601, 0.7848, 0.9614], ["Si", 0.5359, 0.8072, 0.8236], ["Ge", 0.5309, 0.3899, 0.8175], ["O", 0.6707, 0.8129, 0.6255], ["O", 0.569, 0.2339, 0.7189], ["Si", 0.0568, 0.5854, 0.6576], ["Ge", 0.2299, 0.4664, 0.6499], ["Si", 0.2213, 0.102, 0.947], ["O", 0.9302, 0.7515, 0.7103], ["O", 0.8174, 0.3301, 0.7987], ["Si", 0.6147, 0.7829, 0.7353], ["O", 0.2599, 0.8554, 0.6227], ["O", 0.7935, 0.1162, 0.9621], ["Ge", 0.2982, 0.8575, 0.9382], ["O", 0.3789, 0.3746, 0.8328], ["O", 0.4882, 0.7296, 0.9236], ["Si", 0.9297, 0.8964, 0.715], ["O", 0.9611, 0.5654, 0.8266], ["O", 0.7233, 0.1027, 0.9065], ["O", 0.3569, 0.1692, 0.9662], ["O", 0.3482, 0.6207, 0.6272], ["Si", 0.9426, 0.8492, 0.8825], ["O", 0.0544, 0.5594, 0.6248], ["O", 0.0397, 0.3417, 0.7663], ["O", 0.6591, 0.381, 0.6282], ["Si", 0.2954, 0.1618, 0.6559], ["Si", 0.1935, 0.3774, 0.7558], ["Si", 0.8353, 0.9947, 0.8487], ["Si", 0.8108, 0.1924, 0.6619], ["Si", 0.8149, 0.6653, 0.9329], ["O", 0.3676, 0.2435, 0.8812], ["Si", 0.4291, 0.9654, 0.8484], ["O", 0.0948, 0.9888, 0.8786], ["O", 0.9043, 0.5447, 0.668], ["O", 0.2006, 0.2367, 0.7607], ["Si", 0.9003, 0.399, 0.828], ["O", 0.2611, 0.0066, 0.9237], ["O", 0.9185, 0.8034, 0.9149], ["Ge", 0.5236, 0.6835, 0.6416], ["O", 0.4943, 0.6469, 0.8191], ["O", 0.9911, 0.0336, 0.6308], ["O", 0.8193, 0.6601, 0.6264], ["O", 0.3438, 0.2014, 0.6245], ["Ge", 0.8504, 0.6402, 0.8292], ["O", 0.5057, 0.0654, 0.7708], ["O", 0.4327, 0.2372, 0.6754], ["O", 0.2233, 0.2239, 0.9275], ["Si", 0.5911, 0.9817, 0.7702], ["O", 0.6574, 0.3564, 0.9589], ["O", 0.8613, 0.3416, 0.9341], ["Si", 0.4403, 0.251, 0.7088]]}, "structure_after_r2scan": {"lattice_angstrom": [[9.567, 5.524, 0.0], [-9.567, 5.524, 0.0], [0.0, 0.0, 47.641]], "sites_fractional": [["Ga", 0.0032, 0.5062, 0.5888], ["Ga", 0.1747, 0.839, 0.5889], ["Ga", 0.9993, 0.0084, 0.5922], ["Ga", 0.1661, 0.335, 0.5875], ["Ga", 0.3317, 0.6657, 0.5872], ["Ga", 0.3334, 0.1699, 0.5876], ["Ga", 0.5038, 0.5037, 0.5868], ["Ga", 0.6689, 0.837, 0.5868], ["Ga", 0.5, 0.9987, 0.5894], ["Ga", 0.6674, 0.3388, 0.5908], ["Ga", 0.8367, 0.6716, 0.5884], ["Ga", 0.83, 0.1749, 0.5915], ["N", 0.1701, 0.671, 0.5743], ["N", 0.3387, 0.0062, 0.5748], ["N", 0.1642, 0.1675, 0.5753], ["N", 0.3356, 0.5007, 0.5747], ["N", 0.498, 0.8312, 0.5745], ["N", 0.5014, 0.3373, 0.575], ["N", 0.6695, 0.6694, 0.5738], ["N", 0.8344, 0.0089, 0.5766], ["N", 0.6638, 0.1712, 0.5763], ["N", 0.8359, 0.5029, 0.5756], ["N", 0.0052, 0.842, 0.5776], ["N", 0.9988, 0.3368, 0.5758], ["Ga", 0.167, 0.6672, 0.5341], ["Ga", 0.3348, 0.0009, 0.5345], ["Ga", 0.1657, 0.166, 0.5347], ["Ga", 0.3337, 0.4999, 0.534], ["Ga", 0.4995, 0.8332, 0.5342], ["Ga", 0.5008, 0.3336, 0.5345], ["Ga", 0.6672, 0.6669, 0.5338], ["Ga", 0.8346, 0.0026, 0.5354], ["Ga", 0.6663, 0.1676, 0.5354], ["Ga", 0.8333, 0.4998, 0.5349], ["Ga", 0.0011, 0.8354, 0.5356], ["Ga", 0.9989, 0.3334, 0.535], ["N", 0.0, 0.5, 0.521], ["N", 0.1667, 0.8333, 0.521], ["N", 0.0, 0.0, 0.521], ["N", 0.1667, 0.3333, 0.521], ["N", 0.3333, 0.6667, 0.521], ["N", 0.3333, 0.1667, 0.521], ["N", 0.5, 0.5, 0.521], ["N", 0.6667, 0.8333, 0.521], ["N", 0.5, 0.0, 0.521], ["N", 0.6667, 0.3333, 0.521], ["N", 0.8333, 0.6667, 0.521], ["N", 0.8333, 0.1667, 0.521], ["Ga", 0.0, 0.5, 0.4799], ["Ga", 0.1667, 0.8333, 0.4799], ["Ga", 0.0, 0.0, 0.4799], ["Ga", 0.1667, 0.3333, 0.4799], ["Ga", 0.3333, 0.6667, 0.4799], ["Ga", 0.3333, 0.1667, 0.4799], ["Ga", 0.5, 0.5, 0.4799], ["Ga", 0.6667, 0.8333, 0.4799], ["Ga", 0.5, 0.0, 0.4799], ["Ga", 0.6667, 0.3333, 0.4799], ["Ga", 0.8333, 0.6667, 0.4799], ["Ga", 0.8333, 0.1667, 0.4799], ["N", 0.1667, 0.6667, 0.4665], ["N", 0.3333, 1.0, 0.4665], ["N", 0.1667, 0.1667, 0.4665], ["N", 0.3333, 0.5, 0.4665], ["N", 0.5, 0.8333, 0.4665], ["N", 0.5, 0.3333, 0.4665], ["N", 0.6667, 0.6667, 0.4665], ["N", 0.8333, 1.0, 0.4665], ["N", 0.6667, 0.1667, 0.4665], ["N", 0.8333, 0.5, 0.4665], ["N", 0.0, 0.8333, 0.4665], ["N", 1.0, 0.3333, 0.4665], ["Ga", 0.1667, 0.6667, 0.4254], ["Ga", 0.3333, 1.0, 0.4254], ["Ga", 0.1667, 0.1667, 0.4254], ["Ga", 0.3333, 0.5, 0.4254], ["Ga", 0.5, 0.8333, 0.4254], ["Ga", 0.5, 0.3333, 0.4254], ["Ga", 0.6667, 0.6667, 0.4254], ["Ga", 0.8333, 1.0, 0.4254], ["Ga", 0.6667, 0.1667, 0.4254], ["Ga", 0.8333, 0.5, 0.4254], ["Ga", 0.0, 0.8333, 0.4254], ["Ga", 1.0, 0.3333, 0.4254], ["N", 0.0, 0.5, 0.412], ["N", 0.1667, 0.8333, 0.412], ["N", 0.0, 0.0, 0.412], ["N", 0.1667, 0.3333, 0.412], ["N", 0.3333, 0.6667, 0.412], ["N", 0.3333, 0.1667, 0.412], ["N", 0.5, 0.5, 0.412], ["N", 0.6667, 0.8333, 0.412], ["N", 0.5, 0.0, 0.412], ["N", 0.6667, 0.3333, 0.412], ["N", 0.8333, 0.6667, 0.412], ["N", 0.8333, 0.1667, 0.412], ["Ga", 0.0, 0.5, 0.3709], ["Ga", 0.1667, 0.8333, 0.3709], ["Ga", 0.0, 0.0, 0.3709], ["Ga", 0.1667, 0.3333, 0.3709], ["Ga", 0.3333, 0.6667, 0.3709], ["Ga", 0.3333, 0.1667, 0.3709], ["Ga", 0.5, 0.5, 0.3709], ["Ga", 0.6667, 0.8333, 0.3709], ["Ga", 0.5, 0.0, 0.3709], ["Ga", 0.6667, 0.3333, 0.3709], ["Ga", 0.8333, 0.6667, 0.3709], ["Ga", 0.8333, 0.1667, 0.3709], ["N", 0.1667, 0.6667, 0.3574], ["N", 0.3333, 1.0, 0.3574], ["N", 0.1667, 0.1667, 0.3574], ["N", 0.3333, 0.5, 0.3574], ["N", 0.5, 0.8333, 0.3574], ["N", 0.5, 0.3333, 0.3574], ["N", 0.6667, 0.6667, 0.3574], ["N", 0.8333, 1.0, 0.3574], ["N", 0.6667, 0.1667, 0.3574], ["N", 0.8333, 0.5, 0.3574], ["N", 0.0, 0.8333, 0.3574], ["N", 1.0, 0.3333, 0.3574], ["H", 0.3333, 1.0, 0.336], ["H", 0.1667, 0.1667, 0.336], ["H", 0.3333, 0.5, 0.336], ["H", 0.5, 0.8333, 0.336], ["H", 0.6667, 0.6667, 0.336], ["H", 0.6667, 0.1667, 0.336], ["H", 0.8333, 0.5, 0.336], ["H", 0.0, 0.8333, 0.336], ["H", 1.0, 0.3333, 0.336], ["Ga", 0.9974, 0.4963, 0.0062], ["Ga", 0.1637, 0.831, 0.999], ["Ga", 0.008, 0.0002, 0.9992], ["Ga", 0.1615, 0.328, 0.0024], ["Ga", 0.3362, 0.6638, 0.0063], ["Ga", 0.3362, 0.1683, 0.0028], ["Ga", 0.4992, 0.5025, 0.0001], ["Ga", 0.6719, 0.8333, 0.9999], ["Ga", 0.4914, 0.9939, 0.9954], ["Ga", 0.6631, 0.3332, 0.9961], ["Ga", 0.8337, 0.6695, 0.0009], ["Ga", 0.8259, 0.1588, 0.9983], ["N", 0.1667, 0.6635, 0.0138], ["N", 0.3312, 0.9949, 0.0132], ["N", 0.1682, 0.1669, 0.0151], ["N", 0.3283, 0.4948, 0.015], ["N", 0.5016, 0.8346, 0.0126], ["N", 0.5044, 0.3386, 0.0132], ["N", 0.6667, 0.6656, 0.0145], ["N", 0.8392, 0.0001, 0.0127], ["N", 0.658, 0.163, 0.0108], ["N", 0.8308, 0.4978, 0.0126], ["N", 0.0024, 0.8325, 0.0141], ["N", 0.9906, 0.3268, 0.0141], ["Ga", 0.1667, 0.6679, 0.0557], ["Ga", 0.3337, 0.9989, 0.054], ["Ga", 0.1664, 0.1656, 0.0552], ["Ga", 0.3332, 0.498, 0.0557], ["Ga", 0.5025, 0.8364, 0.0545], ["Ga", 0.5016, 0.3348, 0.0542], ["Ga", 0.6667, 0.6667, 0.0547], ["Ga", 0.8351, 0.0003, 0.0538], ["Ga", 0.6646, 0.1663, 0.0527], ["Ga", 0.8304, 0.4993, 0.0545], ["Ga", 0.0006, 0.834, 0.0545], ["Ga", 0.9979, 0.3306, 0.0553], ["N", 0.0, 0.5, 0.0679], ["N", 0.1667, 0.8333, 0.0679], ["N", 0.0, 0.0, 0.0679], ["N", 0.1667, 0.3333, 0.0679], ["N", 0.3333, 0.6667, 0.0679], ["N", 0.3333, 0.1667, 0.0679], ["N", 0.5, 0.5, 0.0679], ["N", 0.6667, 0.8333, 0.0679], ["N", 0.5, 0.0, 0.0679], ["N", 0.6667, 0.3333, 0.0679], ["N", 0.8333, 0.6667, 0.0679], ["N", 0.8333, 0.1667, 0.0679], ["Ga", 0.0, 0.5, 0.109], ["Ga", 0.1667, 0.8333, 0.109], ["Ga", 0.0, 0.0, 0.109], ["Ga", 0.1667, 0.3333, 0.109], ["Ga", 0.3333, 0.6667, 0.109], ["Ga", 0.3333, 0.1667, 0.109], ["Ga", 0.5, 0.5, 0.109], ["Ga", 0.6667, 0.8333, 0.109], ["Ga", 0.5, 0.0, 0.109], ["Ga", 0.6667, 0.3333, 0.109], ["Ga", 0.8333, 0.6667, 0.109], ["Ga", 0.8333, 0.1667, 0.109], ["N", 0.1667, 0.6667, 0.1225], ["N", 0.3333, 1.0, 0.1225], ["N", 0.1667, 0.1667, 0.1225], ["N", 0.3333, 0.5, 0.1225], ["N", 0.5, 0.8333, 0.1225], ["N", 0.5, 0.3333, 0.1225], ["N", 0.6667, 0.6667, 0.1225], ["N", 0.8333, 1.0, 0.1225], ["N", 0.6667, 0.1667, 0.1225], ["N", 0.8333, 0.5, 0.1225], ["N", 0.0, 0.8333, 0.1225], ["N", 1.0, 0.3333, 0.1225], ["Ga", 0.1667, 0.6667, 0.1635], ["Ga", 0.3333, 1.0, 0.1635], ["Ga", 0.1667, 0.1667, 0.1635], ["Ga", 0.3333, 0.5, 0.1635], ["Ga", 0.5, 0.8333, 0.1635], ["Ga", 0.5, 0.3333, 0.1635], ["Ga", 0.6667, 0.6667, 0.1635], ["Ga", 0.8333, 1.0, 0.1635], ["Ga", 0.6667, 0.1667, 0.1635], ["Ga", 0.8333, 0.5, 0.1635], ["Ga", 0.0, 0.8333, 0.1635], ["Ga", 1.0, 0.3333, 0.1635], ["N", 0.0, 0.5, 0.177], ["N", 0.1667, 0.8333, 0.177], ["N", 0.0, 0.0, 0.177], ["N", 0.1667, 0.3333, 0.177], ["N", 0.3333, 0.6667, 0.177], ["N", 0.3333, 0.1667, 0.177], ["N", 0.5, 0.5, 0.177], ["N", 0.6667, 0.8333, 0.177], ["N", 0.5, 0.0, 0.177], ["N", 0.6667, 0.3333, 0.177], ["N", 0.8333, 0.6667, 0.177], ["N", 0.8333, 0.1667, 0.177], ["Ga", 0.0, 0.5, 0.2181], ["Ga", 0.1667, 0.8333, 0.2181], ["Ga", 0.0, 0.0, 0.2181], ["Ga", 0.1667, 0.3333, 0.2181], ["Ga", 0.3333, 0.6667, 0.2181], ["Ga", 0.3333, 0.1667, 0.2181], ["Ga", 0.5, 0.5, 0.2181], ["Ga", 0.6667, 0.8333, 0.2181], ["Ga", 0.5, 0.0, 0.2181], ["Ga", 0.6667, 0.3333, 0.2181], ["Ga", 0.8333, 0.6667, 0.2181], ["Ga", 0.8333, 0.1667, 0.2181], ["N", 0.1667, 0.6667, 0.2315], ["N", 0.3333, 1.0, 0.2315], ["N", 0.1667, 0.1667, 0.2315], ["N", 0.3333, 0.5, 0.2315], ["N", 0.5, 0.8333, 0.2315], ["N", 0.5, 0.3333, 0.2315], ["N", 0.6667, 0.6667, 0.2315], ["N", 0.8333, 1.0, 0.2315], ["N", 0.6667, 0.1667, 0.2315], ["N", 0.8333, 0.5, 0.2315], ["N", 0.0, 0.8333, 0.2315], ["N", 1.0, 0.3333, 0.2315], ["H", 0.3333, 1.0, 0.2529], ["H", 0.1667, 0.1667, 0.2529], ["H", 0.3333, 0.5, 0.2529], ["H", 0.5, 0.8333, 0.2529], ["H", 0.6667, 0.6667, 0.2529], ["H", 0.6667, 0.1667, 0.2529], ["H", 0.8333, 0.5, 0.2529], ["H", 0.0, 0.8333, 0.2529], ["H", 1.0, 0.3333, 0.2529], ["Ge", 0.7052, 0.2076, 0.8782], ["Ge", 0.4772, 0.5926, 0.7842], ["O", 0.9753, 0.1024, 0.8301], ["O", 0.492, 0.6534, 0.7171], ["O", 0.8498, 0.164, 0.8608], ["O", 0.6351, 0.4867, 0.843], ["O", 0.8422, 0.914, 0.8724], ["O", 0.5354, 0.5354, 0.6288], ["O", 0.4481, 0.9472, 0.9571], ["O", 0.5393, 0.4755, 0.7864], ["Si", 0.733, 0.3128, 0.7117], ["Si", 0.8243, 0.1759, 0.9313], ["O", 0.3516, 0.9778, 0.8202], ["Si", 0.1216, 0.2955, 0.9332], ["O", 0.7766, 0.2939, 0.6808], ["O", 0.2352, 0.4346, 0.7234], ["Si", 0.5728, 0.68, 0.9452], ["O", 0.118, 0.313, 0.9661], ["O", 0.9477, 0.1958, 0.6692], ["O", 0.6961, 0.9145, 0.8304], ["O", 0.3657, 0.4955, 0.673], ["Ge", 0.8259, 0.5965, 0.6931], ["O", 0.0703, 0.0108, 0.9631], ["O", 0.2496, 0.0477, 0.7768], ["O", 0.7914, 0.4756, 0.7197], ["O", 0.2036, 0.993, 0.6648], ["O", 0.3009, 0.5063, 0.7758], ["Si", 0.2536, 0.8837, 0.6569], ["O", 0.8952, 0.7044, 0.8649], ["O", 0.8551, 0.6936, 0.964], ["O", 0.8152, 0.3808, 0.8534], ["Si", 0.6817, 0.5283, 0.6394], ["O", 0.1624, 0.3387, 0.6256], ["O", 0.0355, 0.9863, 0.7393], ["O", 0.5033, 0.8679, 0.7941], ["O", 0.6094, 0.7258, 0.7655], ["O", 0.5877, 0.1157, 0.8517], ["Ge", 0.2626, 0.0637, 0.8869], ["O", 0.9543, 0.9777, 0.685], ["O", 0.1312, 0.2912, 0.8692], ["O", 0.0298, 0.3812, 0.8289], ["O", 0.4459, 0.8386, 0.8484], ["Si", 0.0129, 0.2482, 0.8461], ["O", 0.2584, 0.7334, 0.9108], ["O", 0.6575, 0.3074, 0.9], ["O", 0.6823, 0.0415, 0.6711], ["O", 0.5359, 0.9689, 0.6249], ["Si", 0.1931, 0.0967, 0.7493], ["O", 0.1544, 0.7366, 0.6718], ["O", 0.5562, 0.9005, 0.7396], ["Si", 0.5342, 0.9367, 0.6575], ["O", 0.1818, 0.4514, 0.9205], ["O", 0.5083, 0.7819, 0.6682], ["O", 0.1173, 0.4903, 0.6716], ["Si", 0.0142, 0.0996, 0.661], ["O", 0.9688, 0.1867, 0.9209], ["O", 0.8133, 0.2257, 0.6275], ["O", 0.4512, 0.4016, 0.7172], ["O", 0.6756, 0.5586, 0.6735], ["Si", 0.7474, 0.3876, 0.9286], ["Ge", 0.3131, 0.369, 0.8677], ["Ge", 0.8557, 0.2458, 0.7663], ["O", 0.6669, 0.6466, 0.924], ["O", 0.7463, 0.0723, 0.7767], ["Ge", 0.3183, 0.6081, 0.9083], ["O", 0.8002, 0.2497, 0.7334], ["O", 0.6718, 0.8188, 0.9625], ["O", 0.4723, 0.5473, 0.9649], ["Si", 0.3846, 0.4957, 0.7067], ["O", 0.1797, 0.2041, 0.6684], ["O", 0.8351, 0.5496, 0.9189], ["Si", 0.3914, 0.08, 0.7926], ["O", 0.301, 0.1292, 0.7242], ["O", 0.4837, 0.2293, 0.8085], ["O", 0.376, 0.5403, 0.8803], ["O", 0.7655, 0.8647, 0.7238], ["O", 0.4067, 0.9475, 0.6713], ["O", 0.3496, 0.978, 0.8764], ["O", 0.1572, 0.7828, 0.9618], ["Si", 0.5319, 0.8151, 0.8232], ["Ge", 0.5038, 0.3872, 0.8176], ["O", 0.6694, 0.8169, 0.6246], ["O", 0.5682, 0.2363, 0.7187], ["Si", 0.0565, 0.5854, 0.6578], ["Ge", 0.229, 0.4696, 0.6493], ["Si", 0.2133, 0.1011, 0.9465], ["O", 0.918, 0.7523, 0.7108], ["O", 0.8184, 0.3286, 0.7945], ["Si", 0.6069, 0.7864, 0.7341], ["O", 0.2456, 0.8571, 0.6239], ["O", 0.7775, 0.1125, 0.9619], ["Ge", 0.2939, 0.8564, 0.9383], ["O", 0.3519, 0.3717, 0.8324], ["O", 0.4679, 0.7112, 0.9269], ["Si", 0.9214, 0.8996, 0.7141], ["O", 0.9285, 0.569, 0.8208], ["O", 0.7087, 0.101, 0.9061], ["O", 0.3505, 0.1729, 0.9651], ["O", 0.3472, 0.6248, 0.6271], ["Si", 0.9412, 0.8508, 0.8812], ["O", 0.0541, 0.5573, 0.6251], ["O", 0.037, 0.3384, 0.7657], ["O", 0.6548, 0.3817, 0.6278], ["Si", 0.2884, 0.1574, 0.6566], ["Si", 0.193, 0.3784, 0.7552], ["Si", 0.8303, 0.0079, 0.8481], ["Si", 0.8051, 0.1919, 0.6603], ["Si", 0.8239, 0.6794, 0.9315], ["O", 0.3574, 0.2422, 0.8797], ["Si", 0.4321, 0.9785, 0.8484], ["O", 0.0973, 0.9719, 0.8724], ["O", 0.9044, 0.5501, 0.6677], ["O", 0.2022, 0.2394, 0.7607], ["Si", 0.9036, 0.4106, 0.8215], ["O", 0.2489, 0.0037, 0.9232], ["O", 0.9331, 0.8192, 0.9141], ["Ge", 0.5241, 0.6877, 0.6407], ["O", 0.4896, 0.6548, 0.8191], ["O", 0.9888, 0.0351, 0.63], ["O", 0.8156, 0.6606, 0.6262], ["O", 0.3334, 0.1863, 0.625], ["Ge", 0.8099, 0.5472, 0.8481], ["O", 0.4982, 0.0689, 0.771], ["O", 0.4287, 0.2396, 0.6754], ["O", 0.2101, 0.2166, 0.9255], ["Si", 0.579, 0.981, 0.7689], ["O", 0.6655, 0.362, 0.958], ["O", 0.8637, 0.34, 0.9322], ["Si", 0.4381, 0.2523, 0.7087]]}, "definitions": "The barrier for holes is the channel's valence edge less the insulator's, and that for electrons is the insulator's conduction edge less the channel's. By our own rule, the glass's valence edge passes over one filled level for every 20 anions, which in oxides usually puts it 0.2 to 0.7 eV under the highest, and with nitrogen can put it further. Its conduction edge passes over up to as many empty levels that are spread over fewer than ten atoms.", "run_times": ["r²SCAN and HSE06 on the channel's crystal (4 atoms): 11 s on 16 vCPUs (Intel Xeon).", "melt, quench and vibrations of the glass with PET-MAD, 6 runs (120 atoms): 1,180 to 2,224 s each on 4 vCPUs (AMD EPYC, Intel Xeon).", "r²SCAN relaxation of the glass in the DFT code, 6 runs (120 atoms): 95 to 246 s each on 16 vCPUs (AMD EPYC, Intel Xeon).", "levels of the glass in the DFT code, once with HSE06 and twice with dielectric-dependent PBE0, 6 runs (120 atoms): 286 to 622 s each on 16 vCPUs (AMD EPYC).", "melt and quench of the insulator on the channel with PET-MAD, 10 runs (297 atoms): 707 to 2,420 s each on 16 vCPUs (AMD EPYC, Intel Xeon).", "r²SCAN relaxation of the stack in the DFT code, 10 runs (387 atoms): 380 to 1,516 s each on 16 vCPUs (AMD EPYC, Intel Xeon)."]}